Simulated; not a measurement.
{"formula": "UIr2", "space_group": "Fd-3m", "property": "Bader charges", "method": {"name": "r²SCAN, with Bader's analysis of the density", "program": "our DFT code", "known_error": "In our tests on over 100 crystals, our DFT code's and VASP's mean charges of an element differed by 0.01 e in the median, and by about 0.3 e at most, in perchlorates, where our DFT code's match a calculation with all the electrons."}, "notes": ["A Bader charge is not an oxidation state: in a salt it's usually smaller, and in an alloy it also counts how the atoms share the space.", "Our own script averages the atoms' charges, and gives any maximum of the density on a bond between two like atoms of a non-metal or metalloid to those atoms.", "Electrons between the atoms, as in an electride, count as an atom's unless the density has a maximum there.", "The values leave out spin–orbit coupling.", "The remaining notes are on the crystal's structure and ground state.", "A partly filled 5f shell has several states in r²SCAN, and a calculation can end in one that is up to 0.1 eV per atom above the lowest, with another gap and another ranking of the magnetic orders. In our tests, r²SCAN's volumes for metals with moments on uranium ran from 4% too small to 7% too large.", "DFT can miss strong correlation in the 5f bands of uranium, so the real states at the Fermi level may be quite different.", "r²SCAN can give a metal moments that are too large, or that the real one lacks, and can choose the wrong order."], "caution": "The crystal's structure or ground state is in some doubt; see the notes after the results.", "structure": {"origin_choice": 2, "cell": {"a": 7.528}, "sites": [["U", "8a", 0.125, 0.125, 0.125], ["Ir", "16d", 0.5, 0.5, 0.5]], "relaxed_in": "r²SCAN", "starting_structure": "a measured one from the Crystallography Open Database"}, "values": {"mean_charges_e": {"U": 1.49, "Ir": -0.75}, "mean_basin_volumes_Å3": {"U": 18.3, "Ir": 17.5}}, "ground_state": {"method": "r²SCAN", "program": "our DFT code", "energy_above_hull_meV_per_atom": 0, "magnetic_order": "ferromagnetic"}, "notes_on_the_results": {"notes": ["The remaining notes are on the crystal's structure and ground state.", "The ground state's moments on uranium are the spins alone, without the orbital moments that spin–orbit coupling brings. The real moments on uranium, and their order, may be quite different, and in many such metals they vanish."]}, "run_times": {"this_property": ["Our DFT code, r²SCAN single point with Bader charges (6 atoms, 1,024 k-points, spin-polarised): 37 s on 4 vCPUs (AMD EPYC)."]}}